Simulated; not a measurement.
{"fragment": "Si2Cl6", "formula": "Si2Cl6", "covered_by": "dmap*, 3 in the cell, or 1.9 a nm²", "abbreviations": {"dmap": "1-dimethylamino-2-propoxide, C5H12NO"}, "face": "NiSi(111)", "about": "Part of a network of reactions for the thermal atomic layer deposition of NiSi on itself. The slab was cut from the crystal at rev-vdW-DF2's lattice (a = 5.156, b = 3.364, c = 5.600 Å), and is 8.2 Å thick, with its lowest 57% of atoms held and Ni and Si outermost. In rev-vdW-DF2 it had the lowest surface energy, by only 1 to 3%, of 39 endings of 9 low-index faces that aren't polar, each in its smallest cell, at chemical potentials midway between those of the film's equilibria with its two neighbouring solids. In rev-vdW-DF2's tests of this slab with Cl, CO and an adatom, a finer k-mesh than the energies' moved an energy of adsorption by up to 0.01 eV (0.8%), a wider cell (where the site was the same) by 0.009 eV (0.7%), and more held layers by 0.03 eV (2.3%), where the percentages are of those energies' mean size.", "method": "Plane-wave PAW DFT in our DFT code. rev-vdW-DF2 made the structures and vibrations, from starts that learned potentials proposed, and r²SCAN+rVV10, optB88-vdW and RPBE are single points on those structures. optB88-vdW is close kin to rev-vdW-DF2, so their agreement shows little. RPBE has no dispersion, so it binds large fragments too weakly, to the slab and to each other. A star marks what is adsorbed. Energies are electronic, with no zero-point energy unless they say so. PET-MAD ran with D3 dispersion. The slab is Ni56Si64, with its lowest 68 atoms held, in a cell of 1.54 nm² by 30 Å, with a dipole correction. Its k-mesh is 2×2 shifted for structures and 3×3 shifted for energies, which are extrapolated from a Gaussian smearing of 0.2 eV. Each energy had a search for lower electronic states. rev-vdW-DF2's also tested for a magnet, and the other methods have spin only where it found one. In a bond or a structure the slab's atoms are marked (s) and the layer's (l), and z is from the slab's highest atom under the layer alone. Atoms count as bonded within 1.22 times the sum of their covalent radii plus 0.1 Å, and hollows of different stacking aren't told apart. Wavenumbers are with the slab held still, so by the reduced mass the stretch of a bond to one of its atoms is too low, by up to about half where that atom is much the lighter. The layer is held still too, so the stretch of a heavy atom's bond to one of its light atoms can be several times too low. The layer's copies are spectators, and whatever the equation names is added to them. Every structure has that same count, which stay whole on the slab but are arranged anew, and its energy is taken against the layer alone, as its own search arranged it, which needn't be the lowest way. What is added can squeeze the spectators into the rest of a small cell, which can cost more than on a wide face at this coverage. Only a metal atom that is added, bare or in a complex, may bond to spectators, and not if one of its ligands is their like. Any other bond to one counts as another species, and so as another step. Whether such a layer would form, or last at a process's temperature, isn't tested here.", "the_layer_alone_in_rev-vdW-DF2": {"copies_by_their_bonds": {"N to 1 Si; O to 1 Si": 3}}, "known_errors": ["Against 9 binding energies of H, O and small molecules on Ru, Rh and Ir, derived from measurements, the mean absolute error was 0.33 eV (29% of the mean size) in rev-vdW-DF2, 0.49 (43%) in r²SCAN+rVV10, 0.33 (29%) in optB88-vdW and 0.29 (25%) in RPBE. In rev-vdW-DF2, all of them were too strong. RPBE's error is mostly that of NH₃ and two alkanes, which it binds too weakly or not at all. In rev-vdW-DF2, 7 differences between them of over 0.2 eV (0.61 on average) were 25% off, and 100% had the right sign. So rev-vdW-DF2 missed our pass mark (0.2 eV and 25%, with differences under 50% off and 85% right in sign). Trends between faces are barely tested. No measured case had a halogen, a precursor or a large ligand, or was on Mo or a compound.", "That check is of clean faces. Among spectators only two values were checked, water's binding among O on Ru and CO's barrier to burning among O on Rh (with 0.44 of a layer, against the measured 0.5), and the mean absolute error was 0.18 eV (20% of the mean size) in rev-vdW-DF2, 0.33 (37%) in r²SCAN+rVV10, 0.18 (21%) in optB88-vdW and 0.27 (30%) in RPBE. These are too few for a pass.", "A lower arrangement may exist. A fragment that is no step's reactant has seldom had such a start.", "Of 161 random states and tops on covered faces, a search twice as long from another seed found one lower by over 0.1 eV for 29 (18%), by 1.12 eV at most, and only a higher one for 25. It found one for 1 of the 2 that had none.", "In 14 random cases with no spin in the narrower cells, VASP's r²SCAN+rVV10 gave the saddles' heights over their two ends within 0.008 eV of this program's on average (1.0% of their mean size), and 0.04 eV at worst."], "search": "The learned potential PET-MAD relaxed 56 starts, and then 32 changes to the lowest. The starts brought the free molecule down onto the layer or into a hole in it, or took its poses from the clean face, so a lower form may lie behind a barrier. Some were set aside, as one of the slab's atoms left its site (1 start). Another learned potential relaxed the lowest again. DFT relaxed 4 of the proposed structures.", "reaction": "Si2Cl6(g) → Si2Cl6*", "its_energy_eV": {"covered": {"rev-vdW-DF2": -0.56, "r²SCAN+rVV10": -0.58, "optB88-vdW": -0.8, "RPBE": 0.42, "range": "1.22 eV, 207% of their mean size (0.24 eV without RPBE)", "signs": "differ, but only by RPBE's"}, "clean": {"rev-vdW-DF2": -0.54, "r²SCAN+rVV10": -0.58, "optB88-vdW": -0.71, "RPBE": 0.39}}, "rise_from_the_clean_face_eV": {"rev-vdW-DF2": -0.02, "r²SCAN+rVV10": 0.0, "optB88-vdW": -0.09, "RPBE": 0.03, "range": "0.12 eV, of values near zero (0.09 eV without RPBE)", "signs": "too near zero to tell"}, "in_rev-vdW-DF2": {"bonded": "it lies clear of the slab", "bonded_on_the_clean_face": "no bond to the slab", "bonds_to_the_slab_Å": "none, and the nearest contact is 3.69 Å", "own_bonds_Å": {"Cl1–Si2": 2.05, "Si2–Cl3": 2.05, "Si2–Cl4": 2.05, "Si2–Si5": 2.35, "Si5–Cl6": 2.06, "Si5–Cl7": 2.04, "Si5–Cl8": 2.06}, "bader_charge_e": -0.04, "bader_charges_e": {"Cl1": -0.72, "Si2": 2.13, "Cl3": -0.72, "Cl4": -0.71, "Si5": 2.15, "Cl6": -0.72, "Cl7": -0.71, "Cl8": -0.73}, "work_function_eV": {"the_layer_alone": 2.56, "with_it": 2.81}, "wavenumbers_cm-1": "17 19 24 26 31 35 63 65 72 115 121 124 164 169 191 197 226 321 429 549 564 568 577 587", "to_the_nearest_spectators_Å": ["Cl7–H(l) 2.69", "Cl7–H(l) 2.85", "Cl7–O(l) 3.20"], "structure_Å": "Cl1 0.00 0.00 8.50; Si2 0.50 0.16 6.52; Cl3 1.73 1.79 6.27; Cl4 1.50 -1.53 5.93; Si5 -1.43 0.42 5.22; Cl6 -2.83 -0.96 5.86; Cl7 -1.05 0.14 3.24; Cl8 -2.19 2.31 5.53; H(l) 0.05 2.37 2.21; H(l) -3.74 0.33 2.33; O(l) -1.88 -2.36 1.43"}, "notes": ["Some of the clean face's values are from a cell of another width."], "run_times": ["a search for a fragment's layers with the learned potential PET-MAD (272 atoms): 9,160 s on 16 vCPUs (AMD EPYC).", "anneals by molecular dynamics, and relaxations with a learned potential, and not DFT (177 atoms): 153 s on one shared H100.", "relaxations with a learned potential, and not DFT, 2 runs (177 to 185 atoms): 2 s each on one shared H100.", "rev-vdW-DF2 relaxation of a slab in our DFT code, 8 runs (177 to 185 atoms): 172 to 1,091 s each on 16 vCPUs (AMD EPYC, Intel Xeon).", "rev-vdW-DF2 single point on a slab in our DFT code, with a search for lower electronic states, 3 runs (177 to 185 atoms): 82 to 1,141 s each on 16 vCPUs (AMD EPYC, Intel Xeon).", "a search for a fragment's poses with the learned potential PET-MAD (128 atoms): 609 s on 16 vCPUs (AMD EPYC).", "a search for a fragment's poses among spectators with the learned potential PET-MAD (185 atoms): 725 s on 16 vCPUs (AMD EPYC).", "r²SCAN+rVV10 single point on a slab in our DFT code, with a search for lower electronic states, 2 runs (177 to 185 atoms): 434 to 1,195 s each on 16 vCPUs (AMD EPYC, Intel Xeon).", "optB88-vdW single point on a slab in our DFT code, with a search for lower electronic states, 2 runs (177 to 185 atoms): 153 to 207 s each on 16 vCPUs (AMD EPYC).", "RPBE single point on a slab in our DFT code, with a search for lower electronic states, 2 runs (177 to 185 atoms): 102 to 135 s each on 16 vCPUs (AMD EPYC).", "rev-vdW-DF2 force constants of an adsorbate by finite differences in our DFT code, 2 runs (185 atoms): 899 to 1,996 s each on 16 vCPUs (AMD EPYC, Intel Xeon)."]}